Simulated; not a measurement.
{"formula": "SrI2·H2O", "space_group": "Pnma", "property": "relaxed structure and formation energy", "method": {"name": "r²SCAN+rVV10", "program": "dft", "known_error": "On compounds with a large volume per atom in our tests, it missed measured formation enthalpies by 0.06 eV per atom and volumes by 1.7% on average. Its competing phases and elements may have used one too. Put on one zero, their energies agreed within 0.13 meV per atom in nine of ten, but about one magnetic run in fifty ended in another state."}, "notes": ["The values with spin–orbit coupling rest on a further run, with no atom moved. All the others leave it out.", "The hull is built from a list of measured and predicted phases of these elements, in the same method. Most of those were relaxed by a learned potential and then loosely by DFT, which in a few left the potential's cell as it was.", "The formation energy leaves out zero-point energy, which matters with so much hydrogen.", "A label such as H1 counts that element's sites, in the structure's order.", "Our list of phases has no other structure of this formula, so none was compared.", "The gap in r²SCAN+rVV10 is typically 20 to 30% too narrow, by our tests.", "With spin–orbit coupling a gap in r²SCAN+rVV10 is usually too narrow, so it needn't be nearer the real one than the gap without."], "values": {"formation_energy_eV_per_atom": -1.562, "energy_above_hull_meV_per_atom": 0, "cohesive_energy_eV_per_atom": 3.62, "band_gap_eV": 4.21, "gap_is_direct": true, "least_direct_gap_eV": 4.21, "density_g_per_cm3": 4.45, "volume_Å3_per_atom": 22.35, "magnetic_order": "none", "formation_energy_with_spin_orbit_eV_per_atom": -1.553, "band_gap_with_spin_orbit_eV": 3.89, "least_direct_gap_with_spin_orbit_eV": 3.89, "dimensions_of_bonding": 3, "is_polar": false, "nearest_neighbours_Å": {"O–H": 0.97, "Sr–O": 2.68, "H–I": 2.88}, "neighbours": {"Sr": "2 O at 2.68 Å (114° apart) and 7 I at 3.40 to 3.67 Å", "O": "2 H at 0.97 Å (104° apart) and 2 Sr at 2.68 Å (Sr–O–Sr 114°)", "H1": "1 O at 0.97 Å, facing 2 I at 2.90 Å (O–H···I 125°)", "H2": "1 O at 0.97 Å, facing 2 I at 2.88 Å (O–H···I 124°)", "I1": "2 H at 2.88 Å (bonded to other atoms) and 3 Sr (2 at 3.40 and 1 at 3.51 Å)", "I2": "2 H at 2.90 Å (bonded to other atoms) and 4 Sr (2 at 3.41, 1 at 3.56 and 1 at 3.67 Å)"}, "lowest_mixture_of_other_formulas": [{"formula": "SrI2·2H2O", "space_group": "C2/c", "share_of_atoms": 0.75, "formation_energy_eV_per_atom": -1.407, "structure_is_by_analogy": true}, {"formula": "SrI2", "space_group": "Pnma", "share_of_atoms": 0.25, "formation_energy_eV_per_atom": -1.944, "structure_is_from": "the Materials Project"}], "energy_above_that_mixture_meV_per_atom": -21}, "measured": ["Measured: formation enthalpy -886.6 kJ/mol for SrI2(H2O)1.", "Measured: formation enthalpy -212.2 kcal/mol for SrI2(H2O)1 (single crystal, 298 K).", "Measured: formation enthalpy -1.534 eV/atom (single crystal, 298 K)."], "structure": {"cell": {"a": 12.334, "b": 4.493, "c": 9.681}, "sites": [["Sr", "4c", 0.1954, 0.25, 0.122], ["O", "4c", 0.1865, 0.25, 0.6213], ["H", "4c", 0.1376, 0.25, 0.7003], ["H", "4c", 0.1382, 0.25, 0.5417], ["I", "4c", 0.3928, 0.25, 0.8602], ["I", "4c", 0.398, 0.25, 0.3846]], "relaxed_in": "r²SCAN+rVV10", "before_relaxation": {"source": "a calculated one from the Materials Project", "space_group": "Pnma", "cell": {"a": 12.69, "b": 4.556, "c": 9.818}, "sites": [["Sr", "4c", 0.1981, 0.25, 0.1222], ["O", "4c", 0.1842, 0.25, 0.62], ["H", "4c", 0.1246, 0.25, 0.6846], ["H", "4c", 0.1506, 0.25, 0.5296], ["I", "4c", 0.3919, 0.25, 0.8566], ["I", "4c", 0.397, 0.25, 0.3897]]}}, "notes_on_the_results": {"notes": ["DFT reaches this structure both by itself and after a learned potential has taken the relaxation's first steps. No distortion of lower symmetry was looked for, except any that an order of spins or orbitals brings, so the crystal may be unstable against one.", "The formation energy is relative to fcc Sr (ferromagnetic in r²SCAN+rVV10, unlike the real metal; the moments lower it by about 8 meV per atom), O₂ molecules, H₂ molecules and solid I₂.", "The relaxed crystal is itself among the listed phases, one from the Materials Project, and the Materials Project or the COD lists a sample in its space group.", "No moments survive from a start with parallel spins.", "The band gap is direct, at Γ."]}, "run_times": {"relaxation_and_ground_state": ["r²SCAN+rVV10 single point, 2 runs (24 atoms): 9 s (72 k-points) and 12 s (20 k-points, spin-polarised) on 16 vCPUs.", "r²SCAN+rVV10 single point, 2 runs (24 atoms): 13 s (12 k-points) and 24 s (16 k-points, spin-polarised) on 4 vCPUs (AMD EPYC).", "r²SCAN+rVV10 relaxation, 2 runs (24 atoms): 13 s (20 k-points, 5 steps) and 13 s (12 k-points, 6 steps) on 16 vCPUs (AMD EPYC).", "r²SCAN+rVV10 single point with band energies (24 atoms, 20 k-points, bands at 54 k-points): 12 s on 16 vCPUs (AMD EPYC).", "r²SCAN+rVV10 single point with band energies (24 atoms, 20 k-points, bands at 4 k-points): 15 s on 4 vCPUs (AMD EPYC).", "r²SCAN+rVV10+SOC single point with band energies, 3 runs (24 atoms, 12 k-points): from 17 s to 23 s (both of those: bands at 11 k-points) on 16 vCPUs (AMD EPYC), summing to 58 s.", "Together these used 35 vCPU-minutes."]}}